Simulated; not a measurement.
{"formula": "KYCdBr6", "space_group": "P-31c", "property": "Bader charges", "method": {"name": "r²SCAN+rVV10, with Bader's analysis of the density", "program": "our DFT code", "known_error": "In our tests on over 100 crystals, our DFT code's and VASP's mean charges of an element differed by 0.01 e in the median, and by about 0.3 e at most, in perchlorates, where our DFT code's match a calculation with all the electrons."}, "notes": ["A Bader charge is not an oxidation state: in a salt it's usually smaller, and in an alloy it also counts how the atoms share the space.", "Our own script averages the atoms' charges, and gives any maximum of the density on a bond between two like atoms of a non-metal or metalloid to those atoms.", "The remaining notes are on the crystal's structure and ground state.", "The gap of a halide in r²SCAN+rVV10 is typically 25 to 35% too narrow, by our tests."], "values": {"mean_charges_e": {"K": 0.86, "Y": 2.11, "Cd": 1.11, "Br": -0.68}, "mean_basin_volumes_Å3": {"K": 22.1, "Y": 14.8, "Cd": 17.0, "Br": 41.4}}, "structure": {"cell": {"a": 7.175, "c": 13.821}, "sites": [["K", "2b", 0, 0, 0], ["Y", "2c", "1/3", "2/3", 0.25], ["Cd", "2d", "2/3", "1/3", 0.25], ["Br", "12i", -0.0021, 0.3681, 0.1333]], "relaxed_in": "r²SCAN+rVV10", "starting_structure": "a calculated one from the Alexandria database"}, "ground_state": {"method": "r²SCAN+rVV10", "program": "our DFT code", "energy_above_hull_meV_per_atom": 26, "magnetic_order": "none"}, "run_times": {"this_property": ["Our DFT code, r²SCAN+rVV10 single point with Bader charges (18 atoms, 75 k-points): 12 s on 16 vCPUs (Intel Xeon)."]}}